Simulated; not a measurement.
{"subject": "Diffusion of one Ti adatom on V(110)", "series": ["Adatoms on V(110), in which the adatom changes", "Ti adatoms on metals' bcc (110) faces, in which the substrate's metal changes"], "substrate": "The cell has V₆₄ and one adatom, in 10.25 × 10.25 Å at 109°, and is 21.7 Å high. It was cut from the bcc crystal (a = 2.959 Å in PBEsol), with close-packed rows along x, and its lowest 32 atoms are held. The clean slab was relaxed in each semilocal method, also from one random shake, which found nothing lower by over 0.02 eV. No other reconstruction was tried, whatever the real face does.", "method": {"PBEsol": "Plane-wave PAW in the DFT code, with a cutoff of 420 eV (the middle of a smooth one), 3 × 3 k-points centred on Γ, Gaussian smearing of 0.15 eV extrapolated to zero, and a dipole correction. Spin is collinear, with a free moment. Each site and saddle is converged to 0.03 eV/Å on DFT's own forces, and each saddle's DFT curvature along its path is negative or nearly zero, unless a doubt says otherwise. Forces had an SCF tolerance of 1e-6 eV an atom, which is looser than the default. Each energy had the default, and the program's search for lower electronic states. In a magnetic slab that search keeps the order of the slab's moments.", "r²SCAN+rVV10": "Converged in the same way at its own lattice constant (+0.6%), with a cutoff of 450 eV. PBEsol's points didn't give its barriers, so it had a search of its own, from those paths.", "RPBE": "Converged in the same way at its own lattice constant (+2.1%), with a cutoff of 420 eV. Its points began at PBEsol's, and it had no search of its own for other sites or paths.", "search": "The learned potential PET-OMat-S v1.0.0 and then PET-OMAD-S v1.0.0, corrected to this case's 20 PBEsol points, proposed the structures. From 6 unlike places it found 1 site and traced 3 paths between sites, and 1 exchange with one surface atom, of which DFT followed the lowest if it came within about 0.6 eV of the hops. Every energy here is DFT's, but which sites a saddle joins, and the stability of each point in other directions, rest on that corrected potential. An exchange that DFT didn't follow can still end far below the adatom's lowest site.", "left_out": "The energies have no zero-point or thermal part, and no spin–orbit coupling. The cell is neutral, and the surface has no defects but those named."}, "known_errors": ["Against 87 measured barriers on flat faces, mostly of metals, r²SCAN+rVV10's median error is 26% (0.08 eV), more often too high than too low, which misses our mark of 20%. Between cases that share an adatom or a substrate and differ by over 0.1 eV, it has the right order in 169 of 186 pairs, with a mean error of 47% of the mean difference. The measurements have errors too, and those of different laboratories sometimes differ severalfold. On the 67 that all three have, the median errors are 25% in r²SCAN+rVV10, 26% in PBEsol and 19% in RPBE.", "Against 26 measured adsorption energies of metal atoms, nearly all on metals, r²SCAN+rVV10's median error is 26% (0.53 eV; always guessing the measured median gives 15%), and it binds too strongly in 21. That misses our mark of 10%.", "A harder search from other starts, begun on another potential, was made for 24 random cases of this sort. It changed none of 31 barriers by over 0.03 eV, and 2 more had a value in only one of the searches. Rearranged structures are only met by chance, and it met one over 0.1 eV below the usual search's lowest in 1 of those cases. In one its lowest site was 1.6 eV (20%) higher.", "In 15 random cases on flat metals, two more layers with a finer k-mesh and more vacuum changed barriers by a mean of 0.01 eV (2% of their mean size) and at most 0.03 eV, and adsorption energies by a mean of 0.04 eV (1% or less of their mean size) and at most 0.14 eV. In 1 case the larger cell gave no barrier. In one more the two cells' lowest sites were unlike structures, 2.8 eV apart.", "In 11 random cases on flat metals, a wider cell changed barriers by a mean of 0.01 eV (3% of their mean size) and at most 0.07 eV, and adsorption energies by a mean of 0.04 eV (1% of their mean size) and at most 0.11 eV. In one more the two cells' lowest sites were unlike structures, 1.1 eV apart."], "meanings": "An adsorption energy is from the clean slab and the free atom, and is negative where the atom binds. A barrier for hopping is the highest saddle on the lowest route that was found from the adatom's lowest site to a copy of it, less that site's energy. A structure counts as rearranged, and not as a site, if an atom of the slab has left its place, or if the adatom lies over 2 Å below where it would touch the slab from above (by covalent radii).", "doubts": ["Some of these results are doubtful; see the notes after them."], "energies_eV": {"barrier for hopping, in the easiest direction": {"PBEsol": 0.105, "r²SCAN+rVV10": 0.068, "RPBE": 0.077}, "barrier for hopping, in any other direction": {"PBEsol": 0.143, "RPBE": 0.119}, "adsorption energy": {"PBEsol": -5.447, "r²SCAN+rVV10": -4.465, "RPBE": -4.432}}, "not_found": ["r²SCAN+rVV10 has no barrier for hopping in any other direction, as it didn't converge on a saddle at the top of the path."], "agreement_between_methods": ["The barrier for hopping spans 0.037 eV among these 3 methods, or 44% of their mean size.", "The adsorption energy spans 1.015 eV among these 3 methods, or 21% of their mean size.", "In RPBE the saddle that is given here for another direction is the lower one, so there it gives the easiest direction's barrier.", "They agree on the sign of each energy that more than one of them gives."], "rates_per_second": {"about": "At 25, 100, 250 and 400 °C, for crossing one copy of that saddle from the site that its barrier counts from, by transition-state theory with no tunnelling or recrossing. Every method takes PBEsol's prefactors, which treat the adatom alone, on a held slab, as a quantum harmonic oscillator. The prefactors haven't been checked against measurements, and an error of 0.1 eV in a barrier changes a rate 49-fold at 25 °C and 5.6-fold at 400 °C.", "hopping, in the easiest direction": {"prefactor": "3.7e12, 3.7e12, 3.7e12, 3.7e12 (from vibrations of 2.5, 2.6 and 7.4 THz at the site, and 1.6 and 8.3 THz across the saddle)", "note": "The barrier is under 3 kT from 25 °C in r²SCAN+rVV10 and RPBE, and from 250 °C in PBEsol. The motion is then no longer by separate hops, and the rate is only a scale.", "PBEsol": "6.2e10, 1.4e11, 3.6e11, 6.1e11", "r²SCAN+rVV10": "2.6e11, 4.5e11, 8.2e11, 1.2e12", "RPBE": "1.9e11, 3.4e11, 6.7e11, 9.9e11", "fastest_over_slowest": "4.2, 3.2, 2.3, 1.9"}, "hopping, in any other direction": {"prefactor": "3.6e12, 3.6e12, 3.5e12, 3.5e12 (from vibrations of 2.5, 2.6 and 7.4 THz at the site, and 2.3 and 6.1 THz across the saddle)", "note": "The barrier is under 3 kT from 250 °C in RPBE, and from 400 °C in PBEsol. The motion is then no longer by separate hops, and the rate is only a scale.", "PBEsol": "1.4e10, 4.2e10, 1.5e11, 3.0e11", "RPBE": "3.5e10, 8.8e10, 2.5e11, 4.5e11", "fastest_over_slowest": "2.5, 2.1, 1.7, 1.5"}}, "routes_in_PBEsol": {"barrier for hopping, in the easiest direction": "The route runs along [001]. On the corrected potential the route has 2 moves, of 1.6 and 1.4 Å, and advances by (-1.7, -2.4) Å.", "barrier for hopping, in any other direction": "The route runs across [001]. On the corrected potential the route has 2 moves, of 2.1 and 1.4 Å, and advances by (0.8, -2.4) Å."}, "sites_and_saddles_in_PBEsol": {"lowest site": {"place": "0.7 Å from a long bridge (the lattice's own site)", "nearest_neighbours_A": "1 V at 2.08", "height_over_the_clean_slab's_outermost_atom_A": 1.75, "most_displaced_atom_of_the_slab": "V, by 0.16 Å", "adatom's_Bader_charge_e": 0.35, "adatom's_Hirshfeld_moment_muB": 0.0, "change_in_the_work_function_eV": -0.61, "atoms_around_the_adatom_A": "Ti 0.00 0.00 0.00; V 0.49 0.69 -1.89; V -1.20 -1.69 -1.75; V 1.36 -1.77 -1.73; V -2.13 0.69 -1.73; V 3.07 0.59 -1.69; V -0.46 3.09 -1.69; V -0.41 -0.58 -3.79; V 2.17 3.07 -1.69"}, "saddle of the hop in the easiest direction": {"energy_over_the_lowest_site_eV": 0.105, "place": "the site atop an atom", "nearest_neighbours_A": "1 V at 1.97", "height_over_the_clean_slab's_outermost_atom_A": 1.8, "most_displaced_atom_of_the_slab": "V, by 0.16 Å", "adatom's_Bader_charge_e": 0.4, "adatom's_Hirshfeld_moment_muB": 0.0, "change_in_the_work_function_eV": -0.64, "adatom's_rough_share_of_the_motion_along_the_path": 0.9, "atoms_around_the_adatom_A": "Ti 0.00 0.00 0.00; V -0.01 0.00 -1.97; V 2.58 -0.05 -1.76; V 0.91 -2.42 -1.76; V -0.92 2.43 -1.76; V -2.60 0.06 -1.76; V 1.64 2.33 -1.73; V -1.65 -2.32 -1.73; V -0.88 -1.23 -3.83; V 0.87 1.24 -3.83"}, "saddle of the hop in another direction": {"energy_over_the_lowest_site_eV": 0.143, "place": "a short bridge", "nearest_neighbours_A": "2 V at 2.32", "height_over_the_clean_slab's_outermost_atom_A": 1.78, "most_displaced_atom_of_the_slab": "V, by 0.15 Å", "adatom's_Bader_charge_e": 0.37, "adatom's_Hirshfeld_moment_muB": 0.43, "cell's_moment_muB": 0.32, "change_in_the_work_function_eV": -0.64, "adatom's_rough_share_of_the_motion_along_the_path": 0.9, "atoms_around_the_adatom_A": "Ti 0.00 0.00 0.00; V 1.37 -0.02 -1.88; V -1.37 0.01 -1.87; V 0.37 2.32 -1.74; V -0.37 -2.34 -1.74; V -2.16 2.43 -1.74; V 2.15 -2.44 -1.75; V -0.43 1.23 -3.79; V 0.43 -1.24 -3.79; V 2.91 2.42 -1.72; V -2.91 -2.43 -1.72"}}, "in_the_other_searches": {"r²SCAN+rVV10": {"lowest site": {"place": "0.6 Å from a long bridge (the lattice's own site)", "nearest_neighbours_A": "1 V at 2.16", "size_of_the_adatom's_moment_muB": 0.95}, "saddle of the easiest hop": {"place": "0.4 Å from a short bridge", "nearest_neighbours_A": "1 V at 2.40, 1 V at 2.50, 1 V at 2.78", "size_of_the_adatom's_moment_muB": 1.61}}}, "clean_surface": {"work_function_eV": {"PBEsol": 4.88, "r²SCAN+rVV10": 4.93, "RPBE": 4.61}, "top_layer's_d_band_centre_from_the_Fermi_level_eV": {"PBEsol": {"V": 0.76}}, "largest_Hirshfeld_moment_of_an_atom_muB": {"PBEsol": 0.0, "r²SCAN+rVV10": 1.69, "RPBE": 0.61}}, "free_atom": {"moment_muB": {"PBEsol": 4.0, "r²SCAN+rVV10": 4.0, "RPBE": 3.7}, "note": "Each is that method's lowest state, while the real atom has 2 unpaired electrons (by ASE's table)."}, "notes_on_the_results": {"doubts": ["The clean slab is magnetic in r²SCAN+rVV10 (up to 1.69 μB on an atom) and RPBE (up to 0.61 μB on an atom), but not in PBEsol. That magnetism may be an error of the functional, which its values then carry."]}, "run_times": ["r²SCAN+rVV10 relaxation of a bulk metal in the DFT code (1 atoms): 10 s on 8 vCPUs (AMD EPYC).", "r²SCAN+rVV10 relaxation of a clean slab (64 atoms): 3,314 s on 16 vCPUs (AMD EPYC).", "PBEsol relaxation of a bulk metal in the DFT code (1 atoms): 11 s on 8 vCPUs (AMD EPYC).", "PBEsol relaxation of a clean slab, 2 runs (64 atoms): 143 to 254 s each on 16 vCPUs (AMD EPYC).", "search for sites and paths on the learned potential PET-OMat-S v1.0.0 (65 atoms): 167 s on 8 vCPUs (AMD EPYC).", "PBEsol single points that steer the search in the DFT code, 3 runs (65 atoms): 15 to 16 s each on one H100.", "search for sites and paths on the learned potential PET-OMAD-S v1.0.0, corrected to the DFT points so far, 7 runs (65 atoms): 100 to 558 s each on 8 vCPUs (AMD EPYC, Intel Xeon).", "PBEsol points that settle a minimum, and its search for lower states, in the DFT code (65 atoms): 35 s on one H100.", "PBEsol points that settle a saddle, and its search for lower states, in the DFT code, 3 runs (65 atoms): 43 to 73 s each on one H100.", "PBEsol single point of a clean slab, with the search for lower states, in the DFT code (64 atoms): 211 s on 16 vCPUs (AMD EPYC).", "PBEsol states of a free atom in the DFT code (1 atoms): 24 s on 8 vCPUs (AMD EPYC).", "PBEsol single points for the adatom's vibrations in the DFT code, 3 runs (65 atoms): 19 to 31 s each on one H100.", "r²SCAN+rVV10 single point of a clean slab, with the search for lower states, in the DFT code (64 atoms): 367 s on 16 vCPUs (AMD EPYC).", "r²SCAN+rVV10 states of a free atom in the DFT code (1 atoms): 146 s on 8 vCPUs (AMD EPYC).", "r²SCAN+rVV10 points that settle a minimum, and its search for lower states, in the DFT code, 7 runs (65 atoms): 42 to 154 s each on one H100.", "r²SCAN+rVV10 points that settle a saddle, and its search for lower states, in the DFT code, 19 runs (65 atoms): 46 to 289 s each on one H100.", "r²SCAN+rVV10 single points that steer the search in the DFT code, 24 runs (65 atoms): 17 to 101 s each on one H100.", "search for sites and paths on the learned potential PET-OMAD-S v1.0.0, corrected to the DFT points so far, 5 runs (65 atoms): 188 to 350 s each on 16 vCPUs (AMD EPYC).", "RPBE relaxation of a bulk metal in the DFT code (1 atoms): 10 s on 8 vCPUs (AMD EPYC).", "RPBE relaxation of a clean slab, 2 runs (64 atoms): 353 to 383 s each on 16 vCPUs (AMD EPYC).", "RPBE single point of a clean slab, with the search for lower states, in the DFT code (64 atoms): 347 s on 16 vCPUs (AMD EPYC).", "RPBE states of a free atom in the DFT code (1 atoms): 65 s on 8 vCPUs (AMD EPYC).", "RPBE points that settle a minimum, and its search for lower states, in the DFT code (65 atoms): 67 s on one H100.", "RPBE points that settle a saddle, and its search for lower states, in the DFT code, 3 runs (65 atoms): 60 to 166 s each on one H100."]}